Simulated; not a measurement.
{"formula": "Ga(NO2)(NO3)4", "space_group": "C2", "property": "relaxed structure and formation energy", "method": {"name": "r²SCAN+rVV10", "program": "dft", "known_error": "On crystals of molecules or chains in our tests, it missed measured formation enthalpies by 0.07 eV per atom and volumes by 3% on average. Its competing phases and elements may have used any of our builds. Put on one zero, their energies agreed within 0.13 meV per atom in nine of ten, but about one magnetic run in fifty ended in another state."}, "notes": ["The hull is built from a list of measured and predicted phases of these elements, in the same method. Most of those were relaxed by a learned potential and then loosely by DFT, which in a few left the potential's cell as it was.", "The cohesive energy is relative to free atoms, and not to free molecules.", "A label such as N1 counts that element's sites, in the structure's order.", "The formation energy is relative to α-Ga, N₂ molecules and O₂ molecules.", "In a crystal of molecules, the gap in r²SCAN+rVV10 was typically 35 to 45% narrower than by G₀W₀ in our tests."], "values": {"formation_energy_eV_per_atom": -0.461, "energy_above_hull_meV_per_atom": 0, "cohesive_energy_eV_per_atom": 3.81, "band_gap_eV": 2.2, "gap_is_direct": true, "least_direct_gap_eV": 2.2, "density_g_per_cm3": 2.49, "volume_Å3_per_atom": 12.13, "magnetic_order": "none", "dimensions_of_bonding": 0, "is_polar": true, "nearest_neighbours_Å": {"N–O": 1.12, "Ga–O": 1.9}, "neighbours": {"Ga": "6 O (2 at 1.90, 2 at 1.98 and 2 at 2.15 Å)", "N1": "2 O at 1.12 Å (180° apart)", "N2 and N3": "3 O at 1.20 to 1.32 Å", "O1, O2, O4, O7 and O8": "1 N at 1.12 to 1.22 Å", "O3 and O5": "1 N at 1.31 to 1.32 Å and 1 Ga at 1.90 to 1.98 Å (N–O–Ga 96 to 118°)", "O6": "1 N at 1.26 Å and 1 Ga at 2.15 Å (N–O–Ga 89°)"}, "lowest_mixture_of_other_formulas": [{"formula": "N2O4", "space_group": "Im-3", "share_of_atoms": 0.75, "formation_energy_eV_per_atom": -0.233, "structure_is_from": "the Materials Project"}, {"formula": "O2", "space_group": "C2/m", "share_of_atoms": 0.125, "formation_energy_eV_per_atom": -0.068, "structure_is_from": "the Materials Project"}, {"formula": "Ga2O3", "space_group": "C2/m", "share_of_atoms": 0.125, "formation_energy_eV_per_atom": -2.147, "structure_is_from": "the Materials Project"}], "energy_above_that_mixture_meV_per_atom": -10}, "measured": ["Measured at 173 K: a = 13.089 Å, b = 5.938 Å, c = 8.978 Å and β = 132.89° (Colombo et al., Inorganic Chemistry, 2000; COD 4321398). The relaxed volume is 5.1% smaller. In the measured cell, the relaxed fractional coordinates put every atom within 0.19 Å of its measured place.", "Measured: volume 12.78 Å³/atom (173 K, diffraction)."], "structure": {"cell": {"a": 13.038, "b": 5.726, "c": 8.791, "beta": 132.31}, "sites": [["Ga", "2a", 0, -0.0146, 0], ["N", "2b", 0, 0.8546, 0.5], ["N", "4c", 0.1323, 0.7071, 0.9728], ["N", "4c", 0.169, 0.2987, 0.3229], ["O", "2b", 0, 0.0497, 0.5], ["O", "2b", 0, 0.6596, 0.5], ["O", "4c", 0.0478, 0.8709, 0.8418], ["O", "4c", 0.065, 0.3261, 0.2967], ["O", "4c", 0.159, 0.1762, 0.1857], ["O", "4c", 0.1453, 0.7008, 0.1288], ["O", "4c", 0.1898, 0.5804, 0.9424], ["O", "4c", 0.2166, 0.8776, 0.5344]], "relaxed_in": "r²SCAN+rVV10", "before_relaxation": {"source": "a measured one from the Crystallography Open Database", "space_group": "C2", "cell": {"a": 13.089, "b": 5.938, "c": 8.978, "beta": 132.89}, "sites": [["Ga", "2a", 0, 0, 0], ["N", "2b", 0, 0.8395, 0.5], ["N", "4c", 0.1393, 0.7177, 0.9812], ["N", "4c", 0.164, 0.2971, 0.3198], ["O", "2b", 0, 0.0289, 0.5], ["O", "2b", 0, 0.6526, 0.5], ["O", "4c", 0.0441, 0.8709, 0.8522], ["O", "4c", 0.0572, 0.3177, 0.2867], ["O", "4c", 0.1606, 0.1781, 0.1908], ["O", "4c", 0.1633, 0.7088, 0.1418], ["O", "4c", 0.1901, 0.6058, 0.9334], ["O", "4c", 0.2232, 0.8793, 0.5371]]}}, "notes_on_the_results": {"notes": ["DFT reaches this structure both by itself and after a learned potential has taken the relaxation's first steps. No distortion of lower symmetry was looked for, except any that an order of spins or orbitals brings, so the crystal may be unstable against one.", "Its volume ends 5% smaller than in the measured structure from which it began. The calculation leaves out thermal and zero-point expansion.", "Through its 6 O, Ga shares edges with 2 N, and corners with 2 N. Through its 2 O, N1 shares no corner. Through its 3 O, N2 shares an edge with 1 Ga. Through its 3 O, N3 shares a corner with 1 Ga.", "The strongest bonds, judged by their lengths, form separate GaN₄O₁₂ and NO₂ groups, and the shortest contact between those is N–O at 2.63 Å.", "Another structure of this formula, a measured one (COD 4321396) in space group I-4, lies 6 meV per atom above the crystal.", "No moments survive from a start with parallel spins.", "The band gap is direct, at the zone-boundary point k = (1, 0, −0.5). The valence bands are as high at a point near k = (0.86, 0, −0.67), to within 0.01 eV. Here k is in the reciprocal axes of the conventional cell."]}, "run_times": {"relaxation_and_ground_state": ["r²SCAN+rVV10 single point, 2 runs (20 atoms, 45 k-points, spin-polarised): 6 to 14 s each on 16 vCPUs (AMD EPYC).", "r²SCAN+rVV10 relaxation, 3 runs (20 atoms): from 11 s (180 k-points, 2 steps) to 16 s (24 k-points, 8 steps) on 16 vCPUs (AMD EPYC), summing to 42 s.", "r²SCAN+rVV10 relaxation (20 atoms, 24 k-points, 6 steps): 12 s on 4 vCPUs (Intel Xeon 6975P-C).", "r²SCAN+rVV10 single point with band energies, 2 runs (20 atoms, 45 k-points): 21 s (bands at 28 k-points) and 57 s (bands at 108 k-points) on 4 vCPUs.", "Together these used 23 vCPU-minutes."]}}